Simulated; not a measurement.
{"formula": "CeYH2I4", "space_group": "P-6m2", "property": "relaxed structure and formation energy", "method": {"name": "r²SCAN+rVV10", "program": "our DFT code", "known_error": "On layered crystals in our tests, it missed measured formation enthalpies by 0.08 eV per atom and volumes by 1.9% on average. Its competing phases and elements may have used any of our builds. Put on one zero, their energies agreed within 0.13 meV per atom in nine of ten, but about one magnetic run in fifty ended in another state."}, "notes": ["A learned potential took the relaxation's first steps, and DFT finished it. No distortion of lower symmetry was looked for, except any that an order of spins or orbitals brings, so the crystal may be unstable against one.", "The values with spin–orbit coupling rest on a further run, with no atom moved and the spins started along c. All the others leave it out. In our tests on six compounds, our DFT code and VASP differed by 0.01 eV per atom on average in the coupling's effect on the formation energy.", "The hull is built from a list of measured and predicted phases of these elements, in the same method. Most of those were relaxed by a learned potential and then loosely by DFT, which in a few left the potential's cell as it was.", "In our tests the cohesive energies of 22 transition metals missed by 0.4 eV per atom on average, and a compound carries its elements' errors in proportion.", "The formation energy leaves out zero-point energy, which matters with so much hydrogen.", "A label such as H1 counts that element's sites, in the structure's order.", "Our list of phases has no other structure of this formula, so none was compared.", "r²SCAN leaves the 4f electron of trivalent Ce at the Fermi level, which can make an insulator a metal. A partly filled 4f shell has several states in r²SCAN, and a calculation can end in one that is up to 0.1 eV per atom above the lowest.", "r²SCAN+rVV10 can choose the wrong magnetic order, or give one to a crystal that really has none.", "The moment on Ce is the spin alone, without the orbital moment, which opposes the spin and is usually larger."], "caution": "Some of these results are doubtful; see the notes after them.", "values": {"formation_energy_eV_per_atom": -1.399, "energy_above_hull_meV_per_atom": 7, "cohesive_energy_eV_per_atom": 3.8, "band_gap_eV": 0.81, "density_g_per_cm3": 5.52, "volume_Å3_per_atom": 27.79, "magnetic_order": "ferromagnetic", "kind_of_order_is_decided_in_this_method": false, "net_moment_μB_per_formula_unit": 1.0, "formation_energy_with_spin_orbit_eV_per_atom": -1.386, "band_gap_with_spin_orbit_eV": 0.74, "dimensions_of_bonding": 2, "is_polar": false, "nearest_neighbours_Å": {"Ce–H": 2.35, "Y–H": 2.35, "Y–I": 3.14, "Ce–I": 3.22}, "neighbours": {"Ce": "3 H at 2.35 Å and 6 I at 3.22 Å [CeH₃I₆ tricapped trigonal prism]", "Y": "3 H at 2.35 Å and 6 I at 3.14 Å", "H1": "3 Ce at 2.35 Å", "H2": "3 Y at 2.35 Å", "I1": "3 Y at 3.14 Å", "I2": "3 Ce at 3.22 Å"}, "lowest_mixture_of_other_formulas": [{"formula": "CeHI2", "space_group": "P6_3/mmc", "share_of_atoms": 0.5, "formation_energy_eV_per_atom": -1.418, "structure_is_from": "OQMD"}, {"formula": "YHI2", "space_group": "P6_3/mmc", "share_of_atoms": 0.5, "formation_energy_eV_per_atom": -1.394, "structure_is_from": "OQMD"}], "energy_above_that_mixture_meV_per_atom": 7}, "structure": {"cell": {"a": 4.072, "c": 15.486}, "sites": [["Ce", "1a", 0, 0, 0], ["Y", "1b", 0, 0, 0.5], ["H", "1c", "1/3", "2/3", 0], ["H", "1f", "2/3", "1/3", 0.5], ["I", "2h", "1/3", "2/3", 0.3654], ["I", "2i", "2/3", "1/3", 0.1419]], "relaxed_in": "r²SCAN+rVV10", "before_relaxation": {"source": "a calculated one from the Open Quantum Materials Database", "space_group": "P-6m2", "cell": {"a": 4.106, "c": 16.715}, "sites": [["Ce", "1a", 0, 0, 0], ["Y", "1b", 0, 0, 0.5], ["H", "1c", "1/3", "2/3", 0], ["H", "1f", "2/3", "1/3", 0.5], ["I", "2h", "1/3", "2/3", 0.3754], ["I", "2i", "2/3", "1/3", 0.1333]]}}, "notes_on_the_results": {"notes": ["Through its 3 H and 6 I, Ce shares faces with 6 Ce. Through its 3 H and 6 I, Y shares faces with 6 Y.", "The strongest bonds, judged by their lengths, form layers, and the shortest contact between those is I–I at 4.18 Å.", "The formation energy is relative to fcc Ce, hcp Y (ferromagnetic in r²SCAN+rVV10, unlike the real metal; the moments lower that metal by about 40 meV per Y atom), H₂ molecules and solid I₂.", "The magnetic order is undecided, since an order that lay near or below parallel spins in rougher runs has no final run on this structure.", "Whether the band gap is direct is left open, since the calculated cell, of 32 atoms, is nearly 4 copies of a smaller one, whose bands it folds together.", "Beside the open 4f shell of trivalent Ce, the gap in r²SCAN+rVV10 usually opens at the 4f levels, and one of this size was typically a third of HSE06's in our tests."]}, "run_times": {"relaxation_and_ground_state": ["The learned potential PET-MAD, first guess at the structure, which DFT may not use (8 atoms): 8 s on 4 vCPUs (AMD EPYC).", "Our DFT code, r²SCAN+rVV10 single point, 8 runs (spin-polarised): from 22 s (8 atoms, 96 k-points, light settings) to 3.6 min (8 atoms, 400 k-points) on 4 vCPUs, summing to 9.9 min.", "Our DFT code, r²SCAN+rVV10 single point, 8 runs (spin-polarised): from 31 s (16 atoms, 48 k-points, light settings) to 9.8 min (32 atoms, 48 k-points) on 16 vCPUs (Intel Xeon), summing to 18 min.", "Our DFT code, r²SCAN+rVV10 relaxation, 12 runs (spin-polarised): from 71 s (8 atoms, 576 k-points, 2 steps) to 19 min (32 atoms, 20 k-points, 6 steps) on 16 vCPUs, summing to 82 min.", "Our DFT code, r²SCAN+rVV10 relaxation (32 atoms, 48 k-points, spin-polarised, 4 steps): 8.0 min on 32 vCPUs (AMD EPYC).", "Our DFT code, r²SCAN+rVV10 single point (8 atoms, 98 k-points, light settings): 10 s on 4 vCPUs (Intel Xeon).", "Our DFT code, r²SCAN+rVV10 single point with band energies, 3 runs (32 atoms, spin-polarised): from 4.0 min (12 k-points, bands at 15 k-points) to 12 min (48 k-points, bands at 16 k-points) on 16 vCPUs (Intel Xeon), summing to 27 min.", "Our DFT code, r²SCAN+rVV10+SOC single point with band energies (32 atoms, 12 k-points, bands at 15 k-points): 46 min on 32 vCPUs (Intel Xeon).", "Together these used 63 vCPU-hours."]}}